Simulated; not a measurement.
{"material": "amorphous SiO₂/largely crystalline HfO₂ with an oxide layer of 75% Yb and 25% In", "family": "dipole layers between amorphous silica and largely crystalline hafnia", "design": {"dopant": "Yb", "codopant": "In", "share": 25}, "added_cations_1e14_per_cm2": {"In": 1.81, "Yb": 5.44}, "method": "Learned potentials made this structure. NEP89 quenched the two films, and PET-MAD relaxed them, and then, with every mass set to 25 u, melted the middle of the stack at 5000 K, held it at 3200 K for 4.5 ps, cooled it to 1400 K in 9 ps and then to 100 K, and relaxed it. r²SCAN in VASP at 420 eV (PAW, Γ point, dipole correction) then relaxed it for up to 12 steps, towards 0.12 eV/Å. Atoms tagged 0 stayed where the potentials put them, and those tagged 2 moved as one body. A threshold shift is the vacuum step of a blank, which is the same stack with a layer of HfO₂, less this stack's. The learned potential is poor for open 4f shells, so it melted Lu in place of Yb, and only the DFT relaxation tells the two apart. There Yb is trivalent, with its 4f electrons held in the core, so their levels are left out of the gap. Our DFT code has no PAW file of Eu, Gd or Yb with 4f in the core, so VASP calculated these cells. The undoped ones are our DFT code's.", "check_against_measurements": "This method missed its check: for six elements, differences between mean shifts were 0.32 V off, where 0.25 was allowed and predicting no change gives 0.44. That supports a large change's direction, and not its size. The other quantities are unchecked. No measured shift was compared for In. No measured shift was compared for Yb.", "limits": "There is no silicon channel, gate metal or fixed charge, and the layer was put at the interface by hand. The potentials have no explicit long-range electrostatics. PET-MAD's energies favour large dipoles more than r²SCAN's do, so it probably exaggerates differences between layers. The slab's free faces can set its gap. The melt's height is fixed by an assumed volume for each oxide, which the added thickness mostly repeats.", "note": "This is one small glass. Its step scatters from glass to glass by 0.6 to 1.2 V, depending on the layer, so only the mean of many is a prediction. A state's shares are of its weight inside VASP's PAW spheres, and another division would give other shares.", "zero_of_the_shifts": "The blank only adds HfO₂ to HfO₂, which should shift nothing, yet its vacuum step lies 0.26 ± 0.05 V from that of the stack with no layer, for an unknown cause. So the zero of these shifts is unsure by about that much, and those from the blank were mostly more negative than the measured ones. This layer's mean shift is negative from the blank and positive from the stack with no layer, so the calculation doesn't show which way it moves a threshold.", "threshold_shift_of_all_cells_V": {"mean": -0.165, "standard_error": 0.072, "cells": 125, "mean_from_the_stack_with_no_layer": 0.103}, "r2SCAN": {"vacuum_step_hafnia_less_silica_eV": -0.689, "slab_gap_eV": 3.42, "highest_filled_state_shares": {"Si": 0.0, "O": 0.91, "Hf": 0.07, "In": 0.02, "Yb": 0.0}, "lowest_empty_state_shares": {"Si": 0.03, "O": 0.39, "Hf": 0.0, "In": 0.49, "Yb": 0.09}, "threshold_shift_V": -0.852, "largest_force_left_eV_per_angstrom": 0.082, "dopants": {"In": {"effective_coordination_number": 4.5, "oxygen_bond_angstrom": 2.122, "share_of_its_oxygens_on_Si": 0.67, "share_of_its_oxygens_on_Hf": 0.33}, "Yb": {"effective_coordination_number": 4.79, "oxygen_bond_angstrom": 2.182, "share_of_its_oxygens_on_Si": 0.62, "share_of_its_oxygens_on_Hf": 0.33}}, "Si_O_Si_bridges": 41, "oxygens_on_one_Si": 14, "O_O_bonds": 0}, "structure_from_the_learned_potentials": {"cell_angstrom": [10.5, 10.5, 30.0], "elements": "Si O Si O O O O Si Si Si O Si Si O O O O O Si O O O Si Si O O Si O O Si Si O Si O O O O O Si O O Si O O O O O Si Si O O O O Si Si O O O O O O Si Si O O O O Si O Si O O O Hf Hf O Hf Hf O Hf Hf O O O O O O O O O Hf Hf Hf O O O O O O O Hf Hf Hf Hf O O O O Hf O O O Hf O O Hf O O O O O Hf O O O O O Hf O O O O Hf O Hf Hf Hf Hf O O O O O Hf O In O O O Yb O O O O O O Yb O Yb Yb Yb Yb O In", "tags": "11111001000011011001110101010110000100111000010100101100000111001011101122211121121121111122211112121112121211111212221211212212111211111211122111111111111111111111", "positions_angstrom": [[6.269, 7.066, 9.812], [1.497, 9.311, 15.509], [1.982, 4.035, 10.957], [4.934, 3.251, 12.959], [4.919, 10.341, 11.367], [4.228, 0.771, 6.325], [3.615, 0.023, 8.68], [0.017, 6.202, 10.496], [8.544, 1.323, 6.441], [1.654, 8.799, 6.945], [7.317, 7.693, 6.422], [6.32, 3.353, 6.477], [5.378, 7.227, 15.646], [7.694, 4.029, 9.799], [10.498, 6.438, 8.866], [6.497, 6.112, 11.104], [9.002, 6.053, 11.021], [3.289, 8.769, 6.776], [4.272, 9.977, 7.295], [6.566, 8.584, 10.154], [0.806, 9.678, 12.272], [4.31, 6.182, 16.34], [1.027, 1.058, 6.156], [6.248, 3.353, 9.427], [3.034, 5.487, 8.342], [5.876, 2.54, 10.791], [7.544, 6.204, 7.065], [0.827, 7.458, 11.049], [8.376, 9.32, 8.305], [6.415, 2.891, 12.369], [7.739, 5.071, 11.081], [3.107, 3.1, 7.451], [0.102, 6.146, 7.286], [7.594, 2.522, 5.892], [7.888, 10.376, 6.025], [9.838, 0.06, 10.174], [9.104, 5.886, 6.758], [1.35, 9.315, 8.487], [0.43, 0.427, 11.32], [7.332, 0.462, 10.229], [0.653, 4.898, 11.276], [2.081, 4.222, 7.986], [1.308, 1.248, 7.762], [0.946, 4.78, 6.979], [2.177, 1.953, 5.378], [10.325, 1.469, 12.394], [8.712, 1.345, 8.085], [6.463, 9.904, 11.117], [7.343, 9.203, 7.025], [6.665, 4.953, 6.484], [7.021, 1.621, 13.056], [1.139, 9.95, 5.898], [3.018, 8.113, 12.477], [4.012, 5.56, 9.596], [8.544, 0.18, 9.209], [5.803, 9.532, 7.417], [6.145, 2.661, 7.956], [0.892, 7.412, 6.637], [7.179, 6.339, 8.644], [7.496, 4.123, 12.371], [1.651, 3.568, 9.424], [1.446, 8.164, 12.371], [2.012, 0.276, 8.873], [4.918, 3.121, 5.64], [3.246, 5.082, 10.943], [10.025, 1.533, 5.796], [1.785, 0.747, 10.416], [0.257, 8.465, 14.991], [5.167, 4.512, 9.289], [3.613, 2.255, 6.151], [4.664, 7.028, 9.565], [7.012, 9.468, 12.578], [2.029, 9.682, 22.773], [9.035, 8.011, 23.903], [0.296, 5.574, 22.295], [0.441, 8.874, 20.112], [8.89, 2.686, 21.768], [9.068, 2.765, 16.614], [9.044, 4.585, 22.8], [5.447, 2.856, 17.495], [5.36, 8.12, 20.234], [7.285, 6.766, 24.031], [1.14, 4.257, 17.702], [7.307, 1.202, 21.5], [5.533, 1.619, 23.477], [8.886, 4.535, 18.082], [5.559, 7.092, 18.597], [1.64, 2.571, 19.664], [7.418, 10.048, 17.209], [3.757, 6.266, 20.339], [3.776, 0.283, 23.31], [7.277, 0.283, 23.322], [5.532, 8.019, 23.897], [3.449, 8.956, 20.204], [3.809, 3.651, 21.274], [9.342, 9.284, 14.759], [6.874, 6.966, 16.338], [3.787, 9.205, 24.613], [9.36, 1.731, 14.988], [9.035, 1.615, 23.493], [0.213, 0.691, 19.501], [2.109, 2.376, 17.519], [3.846, 0.422, 19.436], [3.796, 5.578, 22.293], [0.402, 5.922, 20.239], [2.034, 1.619, 23.475], [7.507, 6.282, 20.336], [2.024, 7.112, 22.096], [7.384, 5.925, 18.369], [3.654, 1.089, 21.404], [10.492, 1.898, 17.678], [7.147, 9.02, 20.501], [2.073, 2.722, 21.734], [5.546, 4.592, 22.79], [5.396, 9.826, 18.97], [0.274, 0.281, 23.32], [5.526, 7.111, 22.091], [3.785, 6.764, 24.034], [10.094, 4.134, 15.471], [0.281, 9.201, 24.622], [5.894, 4.582, 18.456], [7.162, 0.378, 18.93], [7.275, 9.204, 24.622], [8.721, 7.509, 18.406], [2.045, 4.589, 22.792], [0.286, 6.76, 24.04], [7.249, 3.725, 21.238], [7.3, 5.575, 22.293], [0.245, 3.664, 21.42], [4.019, 1.264, 17.425], [1.983, 1.824, 15.602], [5.534, 9.684, 22.761], [4.017, 5.701, 18.314], [7.361, 2.103, 17.605], [0.004, 4.036, 19.296], [8.936, 8.209, 20.237], [5.576, 2.65, 21.612], [2.031, 8.014, 23.902], [5.498, 3.535, 15.714], [1.99, 0.345, 18.505], [0.414, 1.044, 21.474], [9.038, 7.108, 22.095], [9.029, 9.678, 22.776], [1.928, 7.548, 20.002], [0.705, 7.55, 13.699], [8.393, 8.451, 16.514], [5.31, 6.711, 14.089], [4.83, 8.768, 15.512], [2.215, 4.562, 14.682], [1.004, 5.598, 16.093], [3.577, 3.779, 17.862], [9.014, 10.194, 19.367], [3.8, 0.225, 13.788], [9.337, 2.356, 19.824], [2.246, 2.877, 12.067], [2.285, 6.785, 18.186], [8.659, 0.437, 13.497], [10.242, 7.356, 16.086], [4.329, 4.727, 14.463], [0.783, 2.853, 14.157], [3.209, 10.403, 15.737], [4.802, 8.845, 13.248], [5.459, 1.842, 19.616], [3.897, 1.5, 12.196]]}, "structure_after_r2SCAN": {"cell_angstrom": [10.5, 10.5, 30.0], "elements": "Si O Si O O O O Si Si Si O Si Si O O O O O Si O O O Si Si O O Si O O Si Si O Si O O O O O Si O O Si O O O O O Si Si O O O O Si Si O O O O O O Si Si O O O O Si O Si O O O Hf Hf O Hf Hf O Hf Hf O O O O O O O O O Hf Hf Hf O O O O O O O Hf Hf Hf Hf O O O O Hf O O O Hf O O Hf O O O O O Hf O O O O O Hf O O O O Hf O Hf Hf Hf Hf O O O O O Hf O In O O O Yb O O O O O O Yb O Yb Yb Yb Yb O In", "tags": "11111001000011011001110101010110000100111000010100101100000111001011101122211121121121111122211112121112121211111212221211212212111211111211122111111111111111111111", "positions_angstrom": [[6.254, 7.09, 9.79], [1.331, 9.475, 15.424], [1.919, 4.089, 10.942], [4.781, 3.36, 12.839], [4.855, 10.372, 11.268], [4.228, 0.771, 6.325], [3.615, 0.023, 8.68], [-0.052, 6.242, 10.492], [8.544, 1.323, 6.441], [1.654, 8.799, 6.945], [7.317, 7.693, 6.422], [6.32, 3.353, 6.477], [5.17, 7.345, 15.507], [7.661, 4.039, 9.808], [10.498, 6.438, 8.866], [6.442, 6.138, 11.088], [8.935, 6.077, 11.012], [3.289, 8.769, 6.776], [4.272, 9.977, 7.295], [6.552, 8.61, 10.114], [0.757, 9.738, 12.288], [4.068, 6.304, 16.139], [1.027, 1.058, 6.156], [6.224, 3.356, 9.427], [3.034, 5.487, 8.342], [5.832, 2.533, 10.774], [7.544, 6.204, 7.065], [0.697, 7.523, 11.054], [8.376, 9.32, 8.305], [6.282, 2.952, 12.368], [7.679, 5.092, 11.083], [3.107, 3.1, 7.451], [0.102, 6.146, 7.286], [7.594, 2.522, 5.892], [7.888, 10.376, 6.025], [9.842, 0.027, 10.145], [9.104, 5.886, 6.758], [1.35, 9.315, 8.487], [0.395, 0.457, 11.299], [7.329, 0.49, 10.217], [0.589, 4.941, 11.26], [2.081, 4.222, 7.986], [1.308, 1.248, 7.762], [0.946, 4.78, 6.979], [2.177, 1.953, 5.378], [10.222, 1.534, 12.289], [8.712, 1.345, 8.085], [6.402, 9.937, 11.058], [7.343, 9.203, 7.025], [6.665, 4.953, 6.484], [6.813, 1.676, 13.102], [1.139, 9.95, 5.898], [2.929, 8.126, 12.4], [3.998, 5.581, 9.599], [8.544, 0.18, 9.209], [5.803, 9.532, 7.417], [6.145, 2.661, 7.956], [0.892, 7.412, 6.637], [7.179, 6.339, 8.644], [7.402, 4.148, 12.372], [1.618, 3.589, 9.414], [1.358, 8.21, 12.36], [2.012, 0.276, 8.873], [4.918, 3.121, 5.64], [3.188, 5.134, 10.935], [10.025, 1.533, 5.796], [1.775, 0.759, 10.413], [0.111, 8.601, 14.926], [5.134, 4.509, 9.297], [3.613, 2.255, 6.151], [4.652, 7.046, 9.527], [6.928, 9.535, 12.533], [1.736, 9.906, 22.528], [8.742, 8.234, 23.658], [0.003, 5.798, 22.05], [0.177, 9.084, 19.872], [8.607, 2.912, 21.538], [8.819, 2.944, 16.416], [8.752, 4.808, 22.556], [5.2, 3.04, 17.322], [5.099, 8.326, 19.994], [6.993, 6.989, 23.786], [0.886, 4.435, 17.487], [7.024, 1.432, 21.277], [5.24, 1.842, 23.232], [8.631, 4.744, 17.862], [5.272, 7.281, 18.372], [1.344, 2.801, 19.456], [7.173, 10.206, 17.021], [3.462, 6.461, 20.111], [3.483, 0.507, 23.065], [6.984, 0.506, 23.077], [5.24, 8.243, 23.652], [3.177, 9.15, 19.978], [3.521, 3.862, 21.063], [9.205, 9.393, 14.608], [6.663, 7.082, 16.19], [3.495, 9.429, 24.368], [9.186, 1.85, 14.848], [8.743, 1.838, 23.248], [-0.064, 0.922, 19.282], [1.864, 2.569, 17.347], [3.584, 0.612, 19.25], [3.503, 5.801, 22.048], [0.117, 6.148, 20.006], [1.742, 1.842, 23.23], [7.179, 6.495, 20.122], [1.731, 7.336, 21.852], [7.114, 6.11, 18.176], [3.366, 1.306, 21.18], [10.239, 2.096, 17.478], [6.872, 9.24, 20.269], [1.777, 2.951, 21.511], [5.253, 4.815, 22.545], [5.124, 10.022, 18.762], [-0.018, 0.504, 23.075], [5.233, 7.335, 21.846], [3.492, 6.987, 23.789], [9.869, 4.271, 15.256], [-0.012, 9.424, 24.377], [5.636, 4.777, 18.247], [6.89, 0.561, 18.718], [6.982, 9.427, 24.377], [8.444, 7.706, 18.243], [1.752, 4.812, 22.547], [-0.007, 6.984, 23.795], [6.963, 3.943, 21.016], [7.008, 5.799, 22.048], [-0.043, 3.9, 21.194], [3.782, 1.456, 17.255], [1.776, 1.95, 15.454], [5.242, 9.907, 22.516], [3.749, 5.88, 18.117], [7.109, 2.279, 17.406], [-0.262, 4.263, 19.075], [8.677, 8.455, 20.032], [5.294, 2.875, 21.389], [1.739, 8.238, 23.657], [5.263, 3.698, 15.537], [1.74, 0.578, 18.339], [0.107, 1.28, 21.251], [8.746, 7.331, 21.85], [8.736, 9.902, 22.531], [1.659, 7.755, 19.764], [0.635, 7.604, 13.711], [8.169, 8.606, 16.355], [5.156, 6.848, 13.943], [4.639, 8.89, 15.388], [1.995, 4.664, 14.486], [0.763, 5.736, 15.847], [3.329, 3.958, 17.672], [8.742, 10.426, 19.187], [3.647, 0.302, 13.661], [9.074, 2.595, 19.603], [2.14, 2.915, 12.026], [2.041, 6.966, 17.971], [8.519, 0.531, 13.385], [10.049, 7.521, 16.018], [4.103, 4.875, 14.28], [0.604, 2.959, 14.011], [3.046, 10.583, 15.614], [4.684, 8.945, 13.151], [5.196, 2.039, 19.41], [3.804, 1.557, 12.081]]}, "run_times": ["melt and quench of 2 cells with the learned potential PET-MAD, 64 runs (164 atoms): 4,088 to 6,541 s each on 4 vCPUs (AMD EPYC).", "r²SCAN relaxation in VASP, 127 runs (164 atoms): 902 to 9,894 s each on 16 vCPUs (AMD EPYC, Intel Xeon).", "HSE06 single point in VASP, 4 runs (164 atoms): 1,234 to 2,274 s each on 16 vCPUs (AMD EPYC).", "r²SCAN relaxation in VASP, with no result as it passed its time limit: 24,004 s on 16 vCPUs (AMD EPYC)."]}